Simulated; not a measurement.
{"formula": "CuSeF6", "space_group": "P-1", "property": "relaxed structure and formation energy", "method": {"name": "r²SCAN", "program": "dft", "known_error": "On oxides and halides in our tests, it missed measured formation enthalpies by 0.07 eV per atom and volumes by 1% on average. Its competing phases and elements may have used any of our builds. Put on one zero, their energies agreed within 0.13 meV per atom in nine of ten, but about one magnetic run in fifty ended in another state."}, "notes": ["The hull is built from a list of measured and predicted phases of these elements, in the same method. Most of those were relaxed by a learned potential and then loosely by DFT, which in a few left the potential's cell as it was.", "In our tests the cohesive energies of 22 transition metals missed by 0.4 eV per atom on average, and a compound carries its elements' errors in proportion.", "A label such as F1 counts that element's sites, in the structure's order.", "The formation energy is relative to fcc Cu, trigonal Se and F₂ molecules.", "Our list of phases has no other structure of this formula, so none was compared.", "Its gap is called direct or indirect in the zone of the magnetic cell, which is twice as large as the crystal's primitive cell and folds its bands.", "r²SCAN can choose the wrong magnetic order, or give one to a crystal that really has none."], "caution": "Some of these results are doubtful; see the notes after them.", "values": {"formation_energy_eV_per_atom": -1.671, "energy_above_hull_meV_per_atom": 142, "cohesive_energy_eV_per_atom": 3.13, "band_gap_eV": 0.37, "gap_is_direct": false, "least_direct_gap_eV": 0.69, "density_g_per_cm3": 4.12, "volume_Å3_per_atom": 12.91, "magnetic_order": "antiferromagnetic", "kind_of_order_is_decided_in_this_method": true, "net_moment_μB_per_formula_unit": 0.0, "dimensions_of_bonding": 3, "is_polar": false, "nearest_neighbours_Å": {"Se–F": 1.89, "Cu–F": 1.93}, "neighbours": {"Cu": "6 F (4 at 1.93 and 2 at 2.22 Å) [CuF₆ octahedron, uneven bonds]", "Se": "6 F (2 at 1.89 and 4 at 1.97 Å) [SeF₆ octahedron]", "F1": "1 Cu at 1.93 Å and 1 Se at 1.97 Å (Cu–F–Se 141°)", "F2": "1 Cu at 1.93 Å and 1 Se at 1.97 Å (Cu–F–Se 140°)", "F3": "1 Se at 1.89 Å and 1 Cu at 2.22 Å (Se–F–Cu 141°)"}, "lowest_mixture_of_other_formulas": [{"formula": "SeF4", "space_group": "P2_12_12_1", "share_of_atoms": 0.625, "formation_energy_eV_per_atom": -1.802, "structure_is_from": "the Materials Project"}, {"formula": "CuF2", "space_group": "P2_1/c", "share_of_atoms": 0.375, "formation_energy_eV_per_atom": -1.833, "structure_is_from": "the Materials Project"}], "energy_above_that_mixture_meV_per_atom": 142}, "structure": {"cell": {"a": 4.995, "b": 5.083, "c": 5.375, "alpha": 62.97, "beta": 89.66, "gamma": 61.83}, "sites": [["Cu", "1a", 0, 0, 0], ["Se", "1f", 0.5, 0, 0.5], ["F", "2i", 0.1253, 0.1264, 0.247], ["F", "2i", 0.2441, 0.1363, 0.7476], ["F", "2i", 0.408, 0.4597, 0.2684]], "relaxed_in": "r²SCAN", "before_relaxation": {"source": "a calculated one from the Alexandria database", "space_group": "R-3", "cell": {"a": 5.311, "c": 13.919}, "sites": [["Cu", "3a", 0, 0, 0], ["Se", "3b", 0, 0, 0.5], ["F", "18f", 0.0095, 0.4095, 0.2475]]}}, "notes_on_the_results": {"notes": ["DFT reaches this structure both by itself and after a learned potential has taken the relaxation's first steps. No distortion of lower symmetry was looked for, except any that an order of spins or orbitals brings, so the crystal may be unstable against one.", "The crystal's relaxation began in space group R-3 with 8 atoms in the primitive cell, and didn't keep that symmetry.", "Through its 6 F, Cu shares corners with 6 Se. Through its 6 F, Se shares corners with 6 Cu.", "Without a U, the gap in r²SCAN of a compound with moments on an open d shell can be several times too narrow."]}, "run_times": {"relaxation_and_ground_state": ["The learned potential PET-MAD, first guess at the structure, which DFT may not use (8 atoms): 10 s on 4 vCPUs (Intel Xeon).", "r²SCAN single point, 7 runs (8 atoms): from 7 s (98 k-points, spin-polarised) to 16 s (392 k-points, spin-polarised, light settings) on 4 vCPUs (AMD EPYC), summing to 83 s.", "r²SCAN single point, 11 runs (spin-polarised): from 8 s (16 atoms, 196 k-points, light settings) to 22 s (16 atoms, 196 k-points) on 16 vCPUs (AMD EPYC), summing to 2.4 min.", "r²SCAN relaxation, 5 runs (spin-polarised): from 8 s (8 atoms, 5×5×5 k-mesh, 7 steps) to 52 s (8 atoms, 392 k-points, 16 steps) on 16 vCPUs (AMD EPYC), summing to 2.8 min.", "r²SCAN single point with band energies, 2 runs (16 atoms, 196 k-points, spin-polarised): 19 s (bands at 59 k-points) and 26 s (bands at 294 k-points) on 16 vCPUs (AMD EPYC).", "Together these used 1.7 vCPU-hours."]}}